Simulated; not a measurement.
{"formula": "KMnCrCl5", "space_group": "C2/c", "property": "Bader charges", "method": {"name": "r²SCAN+U+rVV10 (U = 1.7 eV on Mn and 1 eV on Cr), with Bader's analysis of the density", "program": "our DFT code", "known_error": "In our tests on over 100 crystals, our DFT code's and VASP's mean charges of an element differed by 0.01 e in the median, and by about 0.3 e at most, in perchlorates, where our DFT code's match a calculation with all the electrons."}, "notes": ["Sites are numbered by element in the order of the structure's list, and are given only where an element's atoms differ by 0.05 e or more.", "A Bader charge is not an oxidation state: in a salt it's usually smaller, and in an alloy it also counts how the atoms share the space.", "Our own script averages the atoms' charges, and gives any maximum of the density on a bond between two like atoms of a non-metal or metalloid to those atoms.", "The remaining notes are on the crystal's structure and ground state.", "In our tests on five chlorides and bromides, the gap in r²SCAN with a U was up to 1.5 eV too narrow.", "r²SCAN+U+rVV10 can choose the wrong magnetic order, or give one to a crystal that really has none."], "values": {"mean_charges_e": {"K": 0.88, "Mn": 1.41, "Cr": 1.41, "Cl": -0.74}, "charges_of_unlike_sites_e": {"Cl1": -0.7, "Cl2": -0.73, "Cl3": -0.77}, "mean_basin_volumes_Å3": {"K": 21.4, "Mn": 14.0, "Cr": 12.0, "Cl": 31.9}}, "structure": {"cell": {"a": 8.673, "b": 11.438, "c": 8.819, "beta": 109.06}, "sites": [["K", "4e", 0, 0.3568, 0.25], ["Mn", "4e", 0, 0.6933, 0.25], ["Cr", "4a", 0, 0, 0], ["Cl", "4e", 0, 0.0792, 0.25], ["Cl", "8f", 0.1288, 0.1832, 0.6104], ["Cl", "8f", 0.1772, 0.4204, 0.9567]], "relaxed_in": "r²SCAN+U+rVV10 (U = 1.7 eV on Mn and 1 eV on Cr)", "starting_structure": "a calculated one from the Alexandria database"}, "ground_state": {"method": "r²SCAN+U+rVV10", "program": "our DFT code", "energy_above_hull_meV_per_atom": 50, "magnetic_order": "ferrimagnetic"}, "run_times": {"this_property": ["Our DFT code, r²SCAN+U+rVV10 single point with Bader charges (16 atoms, 96 k-points, spin-polarised): 62 s on 16 vCPUs (Intel Xeon)."]}}